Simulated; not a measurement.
{"formula": "SrTe", "space_group": "Fm-3m", "property": "point defect", "of": {"defect": "Ce on Sr's site"}, "method": {"name": "r²SCAN+rVV10 supercell at one k-point, searched from several starting structures in PBEsol, corrected for its size, and set against HSE06's band edges", "program": "VASP 6.6.1, with our DFT code for the band edges and the permittivity, and pydefect 0.10.1 for the correction", "known_error": "Levels of a 4f shell weren't checked against measurement, but in r²SCAN Eu's lay 1.1 and 2.9 eV nearer the valence band, in two crystals, than an empirical model of spectra puts them; formation energies were 0.5 eV off for Schottky and Frenkel pairs, nearly all in halides, and a like calculation of neutral oxygen vacancies was 0.8 eV off."}, "notes": ["Charges from +2 to −4 were calculated, in a supercell of 54 atoms whose images lie 14.1 Å apart. There, at one mean-value k-point, away from Γ, VASP relaxed 27 defect structures with PBEsol, and then, with r²SCAN+rVV10, the best at each charge that the defect held. A relaxation stops, often at its first step in the second functional, once it is predicted to gain under 4 meV more in the first or 8 meV in the second, and that gain is counted. One that runs out of steps may have up to 50 meV left. The size correction (after Kumagai and Oba) uses a static permittivity of 10.2.", "Each charge's spin was chosen at a k-point that splits degenerate levels, and in PBEsol unless another came close there, so a higher one may be the true one. Only the nearest neighbours are listed, so longer bonds may be left out.", "The remaining notes are on the crystal's structure and ground state.", "The gap in r²SCAN+rVV10 is typically 20 to 30% too narrow, by our tests.", "With spin–orbit coupling a gap in r²SCAN+rVV10 is usually too narrow, so it needn't be nearer the real one than the gap without."], "caution": "Some of these results are doubtful; see the notes after them.", "structure": {"cell": {"a": 6.666}, "sites": [["Sr", "4a", 0, 0, 0], ["Te", "4b", 0.5, 0.5, 0.5]], "relaxed_in": "r²SCAN+rVV10", "starting_structure": "a calculated one from the Materials Project"}, "values": {"stable_charges": null, "transition_levels": null, "formation_energy_with_fermi_level_at_valence_band_top_eV": null, "formation_energy_with_fermi_level_in_mid_gap_eV": null}, "ground_state": {"method": "r²SCAN+rVV10", "program": "our DFT code", "energy_above_hull_meV_per_atom": 0, "magnetic_order": "none"}, "notes_on_the_results": {"notes": ["The band edges are HSE06's, by our DFT code, 2.4 eV apart. Aligned by the mean electrostatic potential, HSE06's valence-band top lies 0.26 eV below r²SCAN+rVV10's, and its conduction-band bottom 0.13 eV above r²SCAN+rVV10's, whose gap is 2.05 eV with the supercell's settings. These values leave out spin–orbit coupling, which narrows the ground state's gap by 0.27 eV. Unless it is said below, a deep level stays put while those edges move, so its depth changes by that edge's shift.", "The defect's levels aren't settled, since at a charge of −2, −3 and −4 a run didn't finish or didn't settle.", "The study goes on without counting those runs of the defect, so none of the numbers below is settled. That leaves no calculated state at a charge of −3 and −4, though one there may be stable. It may lie far lower, so any formation energy below may be far too high, and any charge beyond those that were calculated is a guess. As the Fermi level rises through the gap, the defect's charge goes from +1 to 0. (+1/0) lies 2.31 eV above the valence-band top and 0.13 eV below the conduction-band bottom.", "At a charge of +1, with one unpaired electron and 97% of the atoms' spin on one Ce, it has 6 Te at 3.25 Å, where Sr had 6 Te at 3.33 Å. At a charge of 0, with two unpaired electrons and 88% of the atoms' spin on one Ce, it has 6 Te at 3.30 Å, where Sr had 6 Te at 3.33 Å.", "Formation energy, not settled: −0.51 eV with the Fermi level in mid-gap (−1.74 eV at the valence-band top and 0.58 eV at the conduction-band bottom), under the conditions of growth that favour the defect most, with chemical potentials, counted from the elements at 0 K, of 0.00 eV for Ce and −0.71 eV for Sr, in equilibrium with solid CeTe from the Materials Project. Where the energy is below zero, the defect would form until it had moved the Fermi level.", "At a charge of −2, −3 and −4 at least one starting structure didn't settle, or rearranged the whole cell, and is left out. Where Ce has a partly filled d or f shell, its levels are less sure, since r²SCAN misplaces such a shell. At a charge of −2 a state with two unpaired electrons lay lowest in PBEsol, but had some of its charge in a band. So the one that was kept, with no unpaired electrons, may be an excited state, and that charge more stable than it seems. Spin–orbit coupling is left out, though it is strong in the f shell of Ce."]}, "run_times": {"this_property": ["Our DFT code, r²SCAN single point, 2 runs (2 atoms): 5 s (8×8×8 k-mesh) and 6 s (5×5×5 k-mesh) on 4 vCPUs (AMD EPYC).", "Our DFT code, r²SCAN single point with band energies, 4 runs (2 atoms): from 4 s (5×5×5 k-mesh, bands at 6 k-points) to 6 s (5×5×5 k-mesh, bands at 12 k-points) on 4 vCPUs (AMD EPYC), summing to 21 s.", "Our DFT code, HSE06 single point with band energies (2 atoms, 5×5×5 k-mesh, bands at 1 k-point): 5 s on 16 vCPUs (AMD EPYC).", "Our DFT code, r²SCAN DFPT Γ-point phonons, permittivity and Born charges with their ground state (2 atoms, 6×6×6 k-mesh, further k-points of its own for the field's response): 11 s on 4 vCPUs (AMD EPYC).", "pydefect, finite-size charge corrections, 24 runs: 2 to 3 s each on 4 vCPUs, summing to 60 s.", "Its runs, timed or not, include those on the perfect crystal, and any on an element, but not those behind its hull of competing phases."]}}